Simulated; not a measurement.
{"formula": "CuPt3O8", "space_group": "R-3m", "property": "magnetic moments under pressure", "method": {"name": "r²SCAN+rVV10, from cells of slightly less and more volume with the shape and atoms relaxed, at 0 K", "program": "dft", "known_error": "In our tests of r²SCAN on three strongly magnetic metals, the net moment's fall with pressure was within 12% of the measured one in two of them, but three times too small in YFe₂, and in 29 crystals whose d ln m/d ln V was 1 or more, another meta-GGA found no magnetic order in half, and typically differed by a factor of two in the rest."}, "notes": ["Its molecules, chains or layers are only weakly bound to one another, so the modulus, and any slope per GPa, is rough.", "The remaining notes are on the crystal's structure and ground state.", "r²SCAN binds monovalent Cu in oxides too weakly against divalent Cu and the metal, by about 0.1 eV for each Cu atom in our test against measurement. So it makes Cu₂O unstable against CuO and Cu, though the real one is stable.", "The ground state's two gaps alone don't show whether spin–orbit coupling has inverted the bands.", "Without a U, r²SCAN+rVV10 can turn an insulating oxide or halide with moments into a metal.", "r²SCAN+rVV10 can give a metal moments that are too large, or that the real one lacks, and can choose the wrong order."], "caution": "Some of these results are doubtful; see the notes after them.", "structure": {"cell": {"a": 6.148, "c": 12.673}, "sites": [["Cu", "3a", 0, 0, 0], ["Pt", "9e", 0.5, 0, 0], ["O", "6c", 0, 0, 0.257], ["O", "18h", 0.1643, 0.8357, 0.5932]], "relaxed_in": "r²SCAN+rVV10", "starting_structure": "a calculated one from the Alexandria database"}, "values": {"log_moment_slope_with_log_volume": 0.32, "hydrostatic_bulk_modulus_GPa": 55.0}, "ground_state": {"method": "r²SCAN+rVV10", "program": "dft", "energy_above_hull_meV_per_atom": 113, "magnetic_order": "antiferromagnetic"}, "notes_on_the_results": {"notes": ["With 2% less and more volume (steps of 0.02 in ln V), and the shape and atoms relaxed, in the same magnetic order, the pressure changes by +1.24 and −0.96 GPa, which is a bulk modulus of 55.0 GPa. Each 1% of volume changes a by 0.06% and c by 0.89%.", "The integral of the spin density's size, which is 0.26 μB per atom, changes by −0.70% when squeezed and by +0.57% when stretched, so d ln m/d ln V is 0.32.", "Spin–orbit coupling may invert the bands, and these values, which leave it out, could then be far off."]}, "run_times": {"this_property": ["r²SCAN+rVV10 relaxation in a fixed cell, 5 runs (24 atoms, 196 k-points, spin-polarised): from 16 s (1 step) to 29 s (4 steps) on 16 vCPUs (AMD EPYC), summing to 1.8 min."]}}